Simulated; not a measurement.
{"formula": "Ag8Te2S", "space_group": "C2/m", "property": "electric field gradients and quadrupole couplings", "method": {"name": "r²SCAN", "program": "dft", "known_error": "In our tests on 74 crystals, 83 quadrupole couplings of various elements lay typically 10% from the measured ones, and within 25% four times in five, though small ones can be far off."}, "notes": ["The gradients are for atoms at rest. Vzz is the tensor's principal value of largest size. A coupling is the size of eQVzz/h, for the isotope's tabulated quadrupole moment Q (Stone, IAEA, INDC(NDS)-0833, 2021). A site's number counts its element's sites in the structure's order.", "Spin–orbit coupling is left out, which can move the gradients at and beside Te. In our tests it moved some heavy elements' by next to nothing, and Bi's in Bi₂Se₃ by over half."], "caution": "Some of these results are doubtful; see the notes after them.", "structure": {"cell": {"a": 16.725, "b": 4.719, "c": 5.951, "beta": 91.44}, "sites": [["Ag", "4i", 0.1368, 0, 0.7659], ["Ag", "4i", 0.1428, 0, 0.2355], ["Ag", "4i", 0.296, 0, 0.9992], ["Ag", "4i", 0.4977, 0, 0.2539], ["Te", "4i", 0.3513, 0, 0.4995], ["S", "2a", 0, 0, 0]], "relaxed_in": "r²SCAN", "starting_structure": "a calculated one from the Alexandria database"}, "values": {"sites": {"Ag1": {"Vzz_1e21_V_per_m2": 2.38, "asymmetry": 0.36}, "Ag2": {"Vzz_1e21_V_per_m2": 2.36, "asymmetry": 0.28}, "Ag3": {"Vzz_1e21_V_per_m2": -2.93, "asymmetry": 0.35}, "Ag4": {"Vzz_1e21_V_per_m2": 1.04, "asymmetry": 0.72}, "Te": {"Vzz_1e21_V_per_m2": 20.0, "asymmetry": 0.81}, "S": {"Vzz_1e21_V_per_m2": -5.32, "asymmetry": 0.8, "Vzz_axis": "along c", "isotope": "33S", "quadrupole_coupling_size_MHz": 8.92, "highest_NQR_line_MHz": 4.92}}}, "ground_state": {"method": "r²SCAN", "program": "dft", "energy_above_hull_meV_per_atom": 98, "magnetic_order": "none"}, "notes_on_the_results": {"notes": ["By Löwdin's projections, S's p orbital along the axis of Vzz holds 1.73 electrons, and the two across it 1.61 each on average. These counts move charge from anions to cations, so they compare only between sites with like neighbours, and to about 0.03 electron. In our tests an imbalance of under 0.2 electron followed the gradient poorly.", "At Ag1, Ag2, Ag3, Ag4 and Te, a coarser mesh of k-points may change the gradient by up to a quarter, or by 0.04 × 10²¹ V/m² where it is small.", "Where the asymmetry is near 1, Vzz's sign and axis say little."]}, "run_times": {"this_property": ["r²SCAN single point with electric field gradients, 2 runs (11 atoms): 23 s (392 k-points) and 43 s (864 k-points) on 16 vCPUs (Intel Xeon).", "r²SCAN single point (11 atoms, 392 k-points): 33 s on 16 vCPUs (Intel Xeon).", "Together these used 26 vCPU-minutes."]}}